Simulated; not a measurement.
{"formula": "Li6Au5Zn", "space_group": "C2/m", "property": "orbital make-up of the electronic states", "method": {"name": "r²SCAN, with Löwdin's projections of the states", "program": "our DFT code", "known_error": "In our tests on 61 crystals, our DFT code and VASP agreed within 0.05 eV on a centre and 1 point on a share nine times in ten, but another choice of orbitals often changes a share by 10 to 60% of itself, and typically moves a centre by 0.1 eV, or by 0.3 for an early metal's d and 0.7 for a metal's p."}, "notes": ["Our DFT code projects the states on free atoms' orbitals, made orthogonal by Löwdin's method, and our own script averages over energy, so counts and shares are approximate.", "A shell's centre is the mean energy of the middle 80% of its filled states, over all its element's atoms, and its marks are the means around their 10% and 90% points. Its count includes its share of the bonds, so a formally empty shell has one too.", "In our tests against measurement (in arXiv:1505.05245 and arXiv:2007.11150), r²SCAN put the d states of Zn and Cd 1.6 to 3.2 eV too high.", "Energies are from the Fermi level, and states are counted down to −12 eV, or −17 for Zn 3d. A shell may have gaps between its marks, so its centre is a mean and needn't be a level. Weight in a distant band can pull a mark far out, and the centre too.", "Densities of states are of both spins, and are converged to about 5%, except beside narrow peaks and in dips. Those at the Fermi level are averaged over about 0.1 eV, so beside a steep edge they take in its tail.", "These states are calculated without spin–orbit coupling, which would split Au 5d."], "caution": "Some of these results are doubtful; see the notes after them.", "structure": {"cell": {"a": 13.714, "b": 5.662, "c": 4.627, "beta": 97.37}, "sites": [["Li", "4g", 0, 0.243, 0], ["Li", "8j", 0.1701, 0.2467, 0.6748], ["Au", "2c", 0, 0, 0.5], ["Au", "4i", 0.1662, 0, 0.1694], ["Au", "4i", 0.3405, 0, 0.8301], ["Zn", "2d", 0, 0.5, 0.5]], "relaxed_in": "r²SCAN", "starting_structure": "a calculated one from the Alexandria database"}, "values": {"filled_shells": {"Au 5d": {"electrons_per_atom": 9.8, "centre_eV": -4.65, "lower_mark_eV": -5.8, "upper_mark_eV": -3.5}, "Zn 3d": {"electrons_per_atom": 10.0, "centre_eV": -7.46, "lower_mark_eV": -7.6, "upper_mark_eV": -7.2}}, "states_at_the_fermi_level_per_eV_per_atom": 0.24, "mean_states_per_eV_per_atom_in_ranges_from_the_fermi_level": {"−1.5 to 0 eV": 0.22, "−0.3 to 0 eV": 0.22, "0 to 0.3 eV": 0.26, "0 to 1.5 eV": 0.26}, "shares_at_the_fermi_level_percent": {"Au 5d": 10, "the rest": 90}, "states_at_the_fermi_level_per_eV_per_atom_of_its_element": {"Au 5d": 0.057, "Zn 3d": 0.004}}, "ground_state": {"method": "r²SCAN", "program": "our DFT code", "energy_above_hull_meV_per_atom": 22, "magnetic_order": "none"}, "notes_on_the_results": {"notes": ["Within 1.5 eV of the Fermi level the density of states, per eV and atom and averaged over about 0.1 eV, is highest (0.28) at +0.95 eV. Within 1.5 eV of the Fermi level it is lowest (0.20) at the lower end of that range.", "The rest of the states lies in shells that aren't named, such as most elements' outer s, or in no orbital, as between the atoms. At the Fermi level it is so large that the named shells are a poor description. Most metals' empty p shells aren't projected on, so their neighbours' counts and shares take in part of that weight."]}, "run_times": {"this_property": ["Our DFT code, r²SCAN single point with density of states (12 atoms, 392 k-points, 2,366-point k-mesh for the density of states): 66 s on 16 vCPUs (Intel Xeon)."]}}